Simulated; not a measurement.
{"formula": "TlScCr2O8", "space_group": "P-3m1", "property": "orbital make-up of the electronic states", "method": {"name": "r²SCAN, with Löwdin's projections of the states", "program": "our DFT code", "known_error": "In our tests on 61 crystals, our DFT code and VASP agreed within 0.05 eV on a centre and 1 point on a share nine times in ten, but another choice of orbitals often changes a share by 10 to 60% of itself, and typically moves a centre by 0.1 eV, or by 0.3 for an early metal's d and 0.7 for a metal's p."}, "notes": ["Our DFT code projects the states on free atoms' orbitals, made orthogonal by Löwdin's method, and our own script averages over energy, so counts and shares are approximate.", "A shell's centre is the mean energy of the middle 80% of its filled states, over all its element's atoms, and its marks are the means around their 10% and 90% points. Its count includes its share of the bonds, so a formally empty shell has one too.", "What a shell has below the lowest energy that is counted, as in the 2s bands of N, O and F, is left out, so its count can be short.", "Energies are from the valence-band top, and states are counted down to −12 eV, or −17 for Tl 6s. A shell may have gaps between its marks, so its centre is a mean and needn't be a level. Weight in a distant band can pull a mark far out, and the centre too.", "The shares of the highest filled and the lowest empty state are means over any states that are degenerate with them. Those within 0.3 eV can differ, since a flatter band nearby can outweigh that state.", "The rest of the states lies in shells that aren't named, such as most elements' outer s, or in no orbital, as between the atoms. Most metals' empty p shells aren't projected on, so their neighbours' counts and shares take in part of that weight.", "The d shell of Sc is wide enough to take in part of the neighbours' states, so its weight in the filled states can be too high.", "These states are calculated without spin–orbit coupling, which would split Tl 6p.", "The remaining notes are on the crystal's structure and ground state.", "In a chromate or an alkali metal's vanadate, the gap in r²SCAN can be too wide, as four were by 15 to 23% in our tests."], "structure": {"cell": {"a": 5.571, "c": 7.455}, "sites": [["Tl", "1a", 0, 0, 0], ["Sc", "1b", 0, 0, 0.5], ["Cr", "2d", "1/3", "2/3", 0.2587], ["O", "2d", "1/3", "2/3", 0.0445], ["O", "6i", 0.1712, 0.8288, 0.33]], "relaxed_in": "r²SCAN", "starting_structure": "a calculated one, made by putting other elements into a structure from the Materials Project or the Crystallography Open Database and relaxing it with the learned potential PET-OMat"}, "values": {"filled_shells": {"Tl 6s": {"electrons_per_atom": 1.9, "centre_eV": -1.71, "lower_mark_eV": -4.5, "upper_mark_eV": -0.4}, "Tl 6p": {"electrons_per_atom": 0.4, "centre_eV": -2.76, "lower_mark_eV": -4.1, "upper_mark_eV": -1.0}, "Sc 3d": {"electrons_per_atom": 1.1, "centre_eV": -2.96, "lower_mark_eV": -4.3, "upper_mark_eV": -0.9}, "Cr 3d": {"electrons_per_atom": 3.9, "centre_eV": -3.69, "lower_mark_eV": -4.4, "upper_mark_eV": -2.5}, "O 2p": {"electrons_per_atom": 4.7, "centre_eV": -2.1, "lower_mark_eV": -4.1, "upper_mark_eV": -0.3}}, "shares_within_0.3_eV_of_the_valence_band_top_percent": {"O 2p": 94, "Tl 6s": 4, "Cr 3d": 1, "the rest": 1}, "shares_within_0.3_eV_of_the_conduction_band_bottom_percent": {"Cr 3d": 52, "O 2p": 30, "Sc 3d": 12, "Tl 6p": 2, "the rest": 3}, "shares_of_the_highest_filled_state_percent": {"O 2p": 100}, "shares_of_the_lowest_empty_state_percent": {"Cr 3d": 53, "O 2p": 25, "Sc 3d": 14, "Tl 6p": 5, "the rest": 2}}, "ground_state": {"method": "r²SCAN", "program": "our DFT code", "energy_above_hull_meV_per_atom": 0, "magnetic_order": "none"}, "run_times": {"this_property": ["Our DFT code, r²SCAN single point with density of states (12 atoms, 100 k-points, 1,152-point k-mesh for the density of states): 8 s on 16 vCPUs (AMD EPYC)."]}}